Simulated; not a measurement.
{"formula": "Co2N", "space_group": "Pnnm", "property": "magnetic ground state among collinear orders", "method": {"name": "r²SCAN", "program": "dft", "known_error": "On metals of V to Ni other than oxides and halides in our tests, it told rightly whether a magnet has a net moment or is an antiferromagnet in 82 of 96, made strong magnets' net moments 14% too large on average, and gave moments to 13 of 22 that have no magnetic order."}, "notes": ["The moments are spins alone, and a site's is that within a sphere whose radius is about 0.4 of its atom's shortest bond.", "r²SCAN can give a metal moments that are too large, or that the real one lacks, and can choose the wrong order.", "r²SCAN puts the magnetic metals Cr, Fe and Co too low in energy beside many of their compounds, so this crystal's energy above the hull may be too high."], "caution": "Some of these results are doubtful; see the notes after them.", "structure": {"cell": {"a": 4.297, "b": 4.576, "c": 2.796}, "sites": [["Co", "4g", 0.2603, 0.3274, 0], ["N", "2a", 0, 0, 0]], "relaxed_in": "r²SCAN", "starting_structure": "a measured one from the Crystallography Open Database"}, "values": {"magnetic_order": "antiferromagnetic", "kind_of_order_is_decided_in_this_method": true, "net_moment_μB_per_formula_unit": 0.0, "site_moments_μB": {"Co": [1.1, -1.1]}, "list_of_orders": [{"order": "the ground state's order (spins opposed in all of the Co–Co pairs at 2.60 Å, half at 2.66 Å, all at 3.74 Å and none at 3.82 Å)", "energy_meV_per_magnetic_atom": -41}, {"order": "spins opposed in all of the Co–Co pairs at 2.60 Å, all at 2.66 Å, all at 3.74 Å and all at 3.82 Å", "energy_meV_per_magnetic_atom": -21}, {"order": "spins opposed in none of the Co–Co pairs at 2.60 Å, half at 2.66 Å, none at 3.74 Å and all at 3.82 Å (0.8 μB on Co)", "energy_meV_per_magnetic_atom": -13.2}, {"order": "parallel spins (0.3 μB on Co)", "energy_meV_per_magnetic_atom": 0}]}, "ground_state": {"method": "r²SCAN", "program": "dft", "energy_above_hull_meV_per_atom": 197}, "notes_on_the_results": {"notes": ["By their coarse meshes of k-points, the list's energies can be several meV off.", "Spins are opposed in all of the Co–Co pairs at 2.60 Å and in half at 2.66 Å. The pairs that N bridges at over 140° are Co–N–Co at 3.74 Å (180°), all opposed; and Co–N–Co at 3.82 Å (180°), all parallel.", "This is the lowest state found from 28 collinear starts. The list's distances and energies, per Co, are from rougher runs with fewer k-points, on one structure close to the final one. With the two compared states relaxed and with the full k-points, this state lies 28 meV per Co below parallel spins. The list leaves out further states, from +2.1 up.", "In its magnetic order, a distortion shifts atoms by up to 0.01 Å, which is averaged out in the structure that is given."]}}